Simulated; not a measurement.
{"pair": "Y–In", "atomic_numbers": [39, 49], "series": ["Short-range repulsion between Y and another atom", "Short-range repulsion between In and another atom"], "about": "The energy of two neutral atoms as they're pushed together, over that of the separate atoms in the same method. It sets how an ion scatters and slows in plasma etching, sputtering and implantation. Each value is that of the lowest electronic state found with the nuclei at rest. A real collision can be too fast to stay in that state, and can eject electrons, and in a solid the neighbours change the last few eV.", "method": "All-electron calculations in PySCF, spin-unrestricted, with scalar relativity (spin-free X2C), Gaussian nuclei, density fitting and no spin–orbit coupling. The basis is Dyall's uncontracted all-electron triple-zeta one, to which we added even-tempered diffuse functions, and d and f functions in its gaps. It has no counterpoise correction. Of the functionals, r²SCAN is the main one, and only ωB97M-V has a term for dispersion.", "search": "At each distance r²SCAN searched the spins and the numbers of filled σ, π, δ and φ orbitals, in the like double-zeta basis, with real orbitals and the symmetry C2v. It moved one electron at a time, tried the neighbouring distances' configurations and orbitals, and tried opposite spins on the two atoms. The other methods ranked up to twelve of its configurations within 2 eV of its lowest, in that basis. Its own lowest few and each of theirs were then run in the triple-zeta basis, where each method gives its lowest. They all start from r²SCAN's orbitals, so they can miss a state that it puts higher or lacks, as where Hartree–Fock would part the two spins further, or slide into another of the same symmetry. No solution's stability was tested, so one may be a saddle point, and too high. For each free atom, up to eight within 2 eV were run in every method. A d-block atom was also run from every high-spin filling of its s and d orbitals, and of their hybrids. Under about 100 eV, Hartree–Fock then made a like search of its own for the pair, and gives the lower of its two results. MP2 and CCSD(T) weren't run on that search's states.", "correlated_methods": "CCSD(T) is unrestricted MP2 in the triple-zeta basis, plus the difference between CCSD(T) and MP2 in the double-zeta one, without its highest empty orbitals. For the pair it's the lowest over the configurations that are lowest in r²SCAN, ωB97M-V or MP2. A run with an amplitude over 0.6 has broken down, and isn't counted, for the pair or for an atom. CCSD(T) also needs the same Hartree–Fock determinant in both bases. So under 100 eV it isn't given where a jump in the difference between their MP2 correlation energies suggests otherwise, as at about 0.2% of points. MP2 and CCSD(T) correlate the outer 24 of the 88 electrons, and are given only at distances where a gap still lies between those and the rest. In MP2 tests of four heavy pairs that freeze shallow shells, that raised the repulsion by up to 4% at 20 to 110 eV, and by up to 16% at a few eV.", "formulas": "ZBL, Kr–C and Molière aren't calculations of this pair. They're the general screened Coulomb formulas that simulators of sputtering and implantation use, with the last two on Firsov's screening length, as in SDTrimSP's manual (Mutzke et al., report IPP 2019-02).", "numerical_checks": "A sample of 89 pairs was searched again, about twice as widely. Atoms with open d shells are the hardest to search, and there is one such atom in 39 of those pairs, and two in 14. Of the sample's 1845 distances, the second search was over 0.05 eV lower at 5 (at worst by 0.08 eV, for Mg–La at 2.2 Å, or 4% of its energy of 2.11 eV), and the first at 4 (at worst by 0.12 eV, for Br–Zr at 2 Å, or 7.1% of its energy of -1.67 eV). At 24 test geometries of 12 pairs, a much finer grid, exact integrals on the same density, and dropping fewer nearly dependent functions each moved r²SCAN's repulsion by at most 0.004 eV, and at most 0.7%.", "lab_check": "This sort of pair hasn't been checked against measurements, which we have only for pairs of noble gases. Pairs of noble gases missed our check against 26 curves of 14 pairs, which were fitted to the scattering of fast beams between 1954 and 1974, and mostly come from one review (Leonas, Sov. Phys. Usp. 15, 266 (1973)). At the middles of those curves, from 0.4 to 78 eV, r²SCAN's closest approach is off by a mean 5.4% (the mark was 5%, the signed mean is +3.7% and the worst 13%), CCSD(T)'s by 5.4% and the ZBL formula's by 9.7%. In its changes between pairs, of a mean 0.61 Å, r²SCAN is off by 21% (the mark was a third), with the right sign in 219 of the 222 over 0.1 Å.", "doubts": ["Some of these results are doubtful; see the notes after them."], "free_atoms_in_r²SCAN": {"Y": {"spin": 1, "highest_filled_level_eV": -3.2}, "In": {"spin": 1, "highest_filled_level_eV": -3.06}}, "energies_eV": [{"distance_Å": 0.3, "r²SCAN": 11224.1, "LDA": 11196.8, "PBE0": 11217.3, "ωB97M-V": 11224.1, "Hartree–Fock": 11237.2, "ZBL": 11534.9, "Kr–C": 10931.1, "Molière": 11636.2}, {"distance_Å": 0.35, "r²SCAN": 7703.4, "LDA": 7680.4, "PBE0": 7698.7, "ωB97M-V": 7704.5, "Hartree–Fock": 7719.2, "ZBL": 7717.3, "Kr–C": 7300.3, "Molière": 8133.7}, {"distance_Å": 0.4, "r²SCAN": 5352.6, "LDA": 5333.9, "PBE0": 5348.9, "ωB97M-V": 5353.2, "Hartree–Fock": 5366.0, "MP2": 5361.1, "CCSD(T)": 5361.9, "ZBL": 5344.6, "Kr–C": 5034.8, "Molière": 5862.1}, {"distance_Å": 0.45, "r²SCAN": 3789.2, "LDA": 3773.8, "PBE0": 3786.6, "ωB97M-V": 3789.9, "Hartree–Fock": 3800.8, "MP2": 3794.5, "CCSD(T)": 3795.7, "ZBL": 3805.0, "Kr–C": 3563.7, "Molière": 4318.0}, {"distance_Å": 0.5, "r²SCAN": 2775.2, "LDA": 2762.4, "PBE0": 2773.2, "ωB97M-V": 2776.1, "Hartree–Fock": 2784.4, "MP2": 2779.4, "CCSD(T)": 2780.4, "ZBL": 2770.3, "Kr–C": 2577.4, "Molière": 3231.9}, {"distance_Å": 0.6, "r²SCAN": 1598.8, "LDA": 1589.6, "PBE0": 1597.4, "ωB97M-V": 1599.9, "Hartree–Fock": 1606.7, "MP2": 1601.6, "CCSD(T)": 1602.7, "ZBL": 1547.5, "Kr–C": 1419.7, "Molière": 1873.0}, {"distance_Å": 0.7, "r²SCAN": 959.2, "LDA": 951.9, "PBE0": 958.1, "ωB97M-V": 960.4, "Hartree–Fock": 966.4, "MP2": 961.4, "CCSD(T)": 962.6, "ZBL": 911.1, "Kr–C": 824.5, "Molière": 1120.0}, {"distance_Å": 0.8, "r²SCAN": 574.7, "LDA": 569.1, "PBE0": 574.0, "ωB97M-V": 575.7, "Hartree–Fock": 580.4, "MP2": 575.4, "CCSD(T)": 576.5, "ZBL": 557.8, "Kr–C": 497.7, "Molière": 684.4}, {"distance_Å": 0.9, "r²SCAN": 351.9, "LDA": 347.7, "PBE0": 351.4, "ωB97M-V": 352.7, "Hartree–Fock": 356.3, "MP2": 351.9, "CCSD(T)": 353.1, "ZBL": 352.1, "Kr–C": 309.1, "Molière": 425.0}, {"distance_Å": 1.0, "r²SCAN": 223.9, "LDA": 220.6, "PBE0": 223.6, "ωB97M-V": 224.7, "Hartree–Fock": 227.7, "MP2": 223.9, "CCSD(T)": 224.9, "ZBL": 228.0, "Kr–C": 196.1, "Molière": 267.2}, {"distance_Å": 1.1, "r²SCAN": 147.4, "LDA": 144.7, "PBE0": 147.3, "ωB97M-V": 148.2, "Hartree–Fock": 150.9, "MP2": 147.3, "CCSD(T)": 148.4, "ZBL": 150.9, "Kr–C": 126.4, "Molière": 169.8}, {"distance_Å": 1.2, "r²SCAN": 99.41, "LDA": 97.02, "PBE0": 99.38, "ωB97M-V": 100.1, "Hartree–Fock": 102.7, "MP2": 99.36, "CCSD(T)": 100.4, "ZBL": 101.9, "Kr–C": 82.52, "Molière": 108.7}, {"distance_Å": 1.3, "r²SCAN": 67.95, "LDA": 65.83, "PBE0": 68.01, "ωB97M-V": 68.63, "Hartree–Fock": 71.06, "MP2": 67.79, "CCSD(T)": 68.93, "ZBL": 70.05, "Kr–C": 54.37, "Molière": 70.13}, {"distance_Å": 1.4, "r²SCAN": 46.77, "LDA": 44.72, "PBE0": 46.88, "ωB97M-V": 47.29, "Hartree–Fock": 49.75, "MP2": 46.5, "CCSD(T)": 47.58, "ZBL": 48.94, "Kr–C": 36.1, "Molière": 45.5}, {"distance_Å": 1.5, "r²SCAN": 32.2, "LDA": 30.35, "PBE0": 32.29, "ωB97M-V": 32.65, "Hartree–Fock": 35.15, "MP2": 31.98, "CCSD(T)": 32.95, "ZBL": 34.71, "Kr–C": 24.12, "Molière": 29.68}, {"distance_Å": 1.6, "r²SCAN": 22.14, "LDA": 20.52, "PBE0": 22.27, "ωB97M-V": 22.59, "Hartree–Fock": 25.03, "MP2": 22.01, "CCSD(T)": 22.88, "ZBL": 24.95, "Kr–C": 16.2, "Molière": 19.44}, {"distance_Å": 1.8, "r²SCAN": 10.37, "LDA": 9.119, "PBE0": 10.56, "ωB97M-V": 10.85, "Hartree–Fock": 12.84, "MP2": 10.38, "CCSD(T)": 11.07, "ZBL": 13.36, "Kr–C": 7.398, "Molière": 8.437}, {"distance_Å": 2.0, "r²SCAN": 4.44, "LDA": 3.465, "PBE0": 4.645, "ωB97M-V": 5.031, "Hartree–Fock": 6.571, "MP2": 4.78, "CCSD(T)": 5.1, "ZBL": 7.442, "Kr–C": 3.424, "Molière": 3.708}, {"distance_Å": 2.2, "r²SCAN": 1.455, "LDA": 0.697, "PBE0": 1.677, "ωB97M-V": 2.06, "Hartree–Fock": 3.082, "MP2": 2.001, "CCSD(T)": 2.009, "ZBL": 4.274, "Kr–C": 1.602, "Molière": 1.646}, {"distance_Å": 2.4, "r²SCAN": -0.225, "LDA": -0.868, "PBE0": -0.038, "ωB97M-V": 0.318, "Hartree–Fock": 1.155, "MP2": 0.287, "CCSD(T)": 0.164, "ZBL": 2.512, "Kr–C": 0.755, "Molière": 0.737}, {"distance_Å": 2.6, "r²SCAN": -1.091, "LDA": -1.66, "PBE0": -0.931, "ωB97M-V": -0.538, "Hartree–Fock": 0.032, "MP2": -0.541, "CCSD(T)": -0.736, "ZBL": 1.503, "Kr–C": 0.359, "Molière": 0.332}], "closest_approach": {"about": "The turning point of a head-on collision with that energy in the centre-of-mass frame, by interpolating each method's energies.", "values": [{"energy_eV": 1, "distance_Å": {"r²SCAN": 2.243, "LDA": 2.171, "PBE0": 2.265, "ωB97M-V": 2.306, "Hartree–Fock": 2.418, "MP2": 2.301, "CCSD(T)": 2.294, "ZBL": 2.763, "Kr–C": 2.325, "Molière": 2.324}, "formulas'_errors_in_%_of_r²SCAN's_distance": {"ZBL": 23.1, "Kr–C": 3.6, "Molière": 3.6}, "of_the_methods_but_Hartree–Fock": {"spread_in_%_of_r²SCAN's_distance": 6.0, "against_ZBL": "all stop the atoms closer together"}}, {"energy_eV": 3, "distance_Å": {"r²SCAN": 2.081, "LDA": 2.026, "PBE0": 2.096, "ωB97M-V": 2.124, "Hartree–Fock": 2.206, "MP2": 2.116, "CCSD(T)": 2.124, "ZBL": 2.332, "Kr–C": 2.035, "Molière": 2.052}, "formulas'_errors_in_%_of_r²SCAN's_distance": {"ZBL": 12.1, "Kr–C": -2.2, "Molière": -1.4}, "of_the_methods_but_Hartree–Fock": {"spread_in_%_of_r²SCAN's_distance": 4.7, "against_ZBL": "all stop the atoms closer together"}}, {"energy_eV": 10, "distance_Å": {"r²SCAN": 1.809, "LDA": 1.778, "PBE0": 1.814, "ωB97M-V": 1.822, "Hartree–Fock": 1.876, "MP2": 1.81, "CCSD(T)": 1.827, "ZBL": 1.898, "Kr–C": 1.723, "Molière": 1.759}, "formulas'_errors_in_%_of_r²SCAN's_distance": {"ZBL": 4.9, "Kr–C": -4.8, "Molière": -2.8}, "of_the_methods_but_Hartree–Fock": {"spread_in_%_of_r²SCAN's_distance": 2.7, "against_ZBL": "all stop the atoms closer together"}}, {"energy_eV": 30, "distance_Å": {"r²SCAN": 1.519, "LDA": 1.503, "PBE0": 1.52, "ωB97M-V": 1.523, "Hartree–Fock": 1.547, "MP2": 1.517, "CCSD(T)": 1.526, "ZBL": 1.544, "Kr–C": 1.446, "Molière": 1.497}, "formulas'_errors_in_%_of_r²SCAN's_distance": {"ZBL": 1.6, "Kr–C": -4.8, "Molière": -1.4}, "of_the_methods_but_Hartree–Fock": {"spread_in_%_of_r²SCAN's_distance": 1.5, "against_ZBL": "all stop the atoms closer together"}}, {"energy_eV": 100, "distance_Å": {"r²SCAN": 1.198, "LDA": 1.192, "PBE0": 1.198, "ωB97M-V": 1.2, "Hartree–Fock": 1.207, "MP2": 1.198, "CCSD(T)": 1.201, "ZBL": 1.205, "Kr–C": 1.155, "Molière": 1.219}, "formulas'_errors_in_%_of_r²SCAN's_distance": {"ZBL": 0.5, "Kr–C": -3.7, "Molière": 1.7}, "of_the_methods_but_Hartree–Fock": {"spread_in_%_of_r²SCAN's_distance": 0.7, "against_ZBL": "all stop the atoms closer together"}}, {"energy_eV": 300, "distance_Å": {"r²SCAN": 0.934, "LDA": 0.932, "PBE0": 0.934, "ωB97M-V": 0.935, "Hartree–Fock": 0.937, "MP2": 0.934, "CCSD(T)": 0.935, "ZBL": 0.936, "Kr–C": 0.906, "Molière": 0.975}, "formulas'_errors_in_%_of_r²SCAN's_distance": {"ZBL": 0.2, "Kr–C": -3.0, "Molière": 4.3}, "of_the_methods_but_Hartree–Fock": {"spread_in_%_of_r²SCAN's_distance": 0.4, "against_ZBL": "all stop the atoms closer together"}}, {"energy_eV": 1000, "distance_Å": {"r²SCAN": 0.692, "LDA": 0.69, "PBE0": 0.692, "ωB97M-V": 0.692, "Hartree–Fock": 0.693, "MP2": 0.692, "CCSD(T)": 0.692, "ZBL": 0.682, "Kr–C": 0.664, "Molière": 0.723}, "formulas'_errors_in_%_of_r²SCAN's_distance": {"ZBL": -1.4, "Kr–C": -4.1, "Molière": 4.5}, "of_the_methods_but_Hartree–Fock": {"spread_in_%_of_r²SCAN's_distance": 0.3, "against_ZBL": "all stop the atoms farther apart"}}, {"energy_eV": 3000, "distance_Å": {"r²SCAN": 0.4871, "LDA": 0.4863, "PBE0": 0.487, "ωB97M-V": 0.4871, "Hartree–Fock": 0.4876, "MP2": 0.4873, "CCSD(T)": 0.4874, "ZBL": 0.4872, "Kr–C": 0.4762, "Molière": 0.513}, "formulas'_errors_in_%_of_r²SCAN's_distance": {"ZBL": 0.0, "Kr–C": -2.2, "Molière": 5.4}, "of_the_methods_but_Hartree–Fock": {"spread_in_%_of_r²SCAN's_distance": 0.2, "against_ZBL": "they disagree on the sign"}}]}, "momentum_transfer_cross_section": {"about": "The classical scattering integral of 1 − cos θ over the impact area, at that energy in the centre-of-mass frame, by our own quadrature. A calculated curve counts only where it's positive, so the pair's attraction is left out. The nuclear stopping is the energy that the moving atom loses to one at rest, integrated over the impact area, and so is that area times half its loss in a head-on collision. It's for the elements' mean masses, and leaves out electronic stopping.", "values": [{"energy_eV": 100, "area_Å²": {"r²SCAN": 5.26, "LDA": 5.2, "PBE0": 5.26, "ωB97M-V": 5.27, "Hartree–Fock": 5.36, "MP2": 5.25, "CCSD(T)": 5.29, "ZBL": 5.29, "Kr–C": 4.8, "Molière": 5.28}, "formulas'_errors_in_%_of_r²SCAN's_area": {"ZBL": 0.4, "Kr–C": -8.7, "Molière": 0.3}, "nuclear_stopping": {"Y on In": {"energy_in_the_laboratory_eV": 177, "eV_Å²": {"r²SCAN": 459.0, "ZBL": 461.0}}, "In on Y": {"energy_in_the_laboratory_eV": 229, "eV_Å²": {"r²SCAN": 593.0, "ZBL": 596.0}}}}, {"energy_eV": 300, "area_Å²": {"r²SCAN": 3.25, "LDA": 3.23, "PBE0": 3.25, "ωB97M-V": 3.25, "Hartree–Fock": 3.27, "MP2": 3.25, "CCSD(T)": 3.26, "ZBL": 3.26, "Kr–C": 3.05, "Molière": 3.48}, "formulas'_errors_in_%_of_r²SCAN's_area": {"ZBL": 0.4, "Kr–C": -6.2, "Molière": 6.9}, "nuclear_stopping": {"Y on In": {"energy_in_the_laboratory_eV": 532, "eV_Å²": {"r²SCAN": 851.0, "ZBL": 854.0}}, "In on Y": {"energy_in_the_laboratory_eV": 687, "eV_Å²": {"r²SCAN": 1100.0, "ZBL": 1100.0}}}}, {"energy_eV": 1000, "area_Å²": {"r²SCAN": 1.82, "LDA": 1.82, "PBE0": 1.82, "ωB97M-V": 1.83, "Hartree–Fock": 1.83, "MP2": 1.83, "CCSD(T)": 1.83, "ZBL": 1.79, "Kr–C": 1.69, "Molière": 2.0}, "formulas'_errors_in_%_of_r²SCAN's_area": {"ZBL": -1.8, "Kr–C": -7.1, "Molière": 9.6}, "nuclear_stopping": {"Y on In": {"energy_in_the_laboratory_eV": 1774, "eV_Å²": {"r²SCAN": 1590.0, "ZBL": 1560.0}}, "In on Y": {"energy_in_the_laboratory_eV": 2291, "eV_Å²": {"r²SCAN": 2060.0, "ZBL": 2020.0}}}}, {"energy_eV": 3000, "area_Å²": {"r²SCAN": 0.968, "LDA": 0.965, "PBE0": 0.967, "ωB97M-V": 0.968, "Hartree–Fock": 0.97, "MP2": 0.969, "CCSD(T)": 0.969, "ZBL": 0.953, "Kr–C": 0.908, "Molière": 1.07}, "formulas'_errors_in_%_of_r²SCAN's_area": {"ZBL": -1.6, "Kr–C": -6.2, "Molière": 10.7}, "nuclear_stopping": {"Y on In": {"energy_in_the_laboratory_eV": 5323, "eV_Å²": {"r²SCAN": 2530.0, "ZBL": 2490.0}}, "In on Y": {"energy_in_the_laboratory_eV": 6874, "eV_Å²": {"r²SCAN": 3270.0, "ZBL": 3220.0}}}}]}, "electronic_states": {"about": "In r²SCAN. The screening is the energy as a share of the bare nuclei's repulsion. The spin is the excess of electrons with one spin over those with the other, or 2S. Where S² is well over S(S + 1), the determinant mixes several spin states, and its spin needn't be the true ground state's. Other methods' spins are given where their lowest configuration's differs. A dipole is positive if the second atom's end is. The next configuration's energy is over the lowest's, and is given only where one that was run lies within 1 eV. It has to differ in its numbers of σ, π, δ or φ electrons, or of doubly filled orbitals.", "values": [{"distance_Å": 0.3, "screening": 0.122, "electrons": "33 σ, 38 π, 13 δ, 4 φ", "spin": 4, "S²": 6.01, "highest_filled_level_eV": -4.49, "dipole_D": -1.3, "spin_in_other_methods": {"ωB97M-V": 2}, "next_configuration_eV": 0.21, "starts_tried": 22}, {"distance_Å": 0.35, "screening": 0.098, "electrons": "33 σ, 38 π, 13 δ, 4 φ", "spin": 4, "S²": 6.01, "highest_filled_level_eV": -4.55, "dipole_D": -2.61, "next_configuration_eV": 0.27, "starts_tried": 27}, {"distance_Å": 0.4, "screening": 0.0778, "electrons": "35 σ, 36 π, 13 δ, 4 φ", "spin": 2, "S²": 2.01, "highest_filled_level_eV": -3.52, "dipole_D": -1.88, "spin_in_other_methods": {"Hartree–Fock": 4, "MP2": 0, "CCSD(T)": 0}, "next_configuration_eV": 0.46, "starts_tried": 29}, {"distance_Å": 0.45, "screening": 0.062, "electrons": "36 σ, 36 π, 13 δ, 3 φ", "spin": 2, "S²": 2.05, "highest_filled_level_eV": -4.06, "dipole_D": -0.85, "spin_in_other_methods": {"Hartree–Fock": 4, "MP2": 4, "CCSD(T)": 4}, "next_configuration_eV": 0.56, "starts_tried": 24}, {"distance_Å": 0.5, "screening": 0.0504, "electrons": "36 σ, 36 π, 14 δ, 2 φ", "spin": 4, "S²": 6.01, "highest_filled_level_eV": -3.92, "dipole_D": -2.47, "spin_in_other_methods": {"Hartree–Fock": 6}, "next_configuration_eV": 0.03, "starts_tried": 25}, {"distance_Å": 0.6, "screening": 0.0349, "electrons": "36 σ, 38 π, 14 δ", "spin": 4, "S²": 6.01, "highest_filled_level_eV": -4.11, "dipole_D": -4.49, "starts_tried": 21}, {"distance_Å": 0.7, "screening": 0.0244, "electrons": "36 σ, 38 π, 14 δ", "spin": 4, "S²": 6.01, "highest_filled_level_eV": -3.41, "dipole_D": -4.27, "next_configuration_eV": 0.42, "starts_tried": 25}, {"distance_Å": 0.8, "screening": 0.0167, "electrons": "36 σ, 39 π, 13 δ", "spin": 2, "S²": 2.01, "highest_filled_level_eV": -3.41, "dipole_D": -5.09, "spin_in_other_methods": {"ωB97M-V": 0, "MP2": 0, "CCSD(T)": 0}, "next_configuration_eV": 0.09, "starts_tried": 17}, {"distance_Å": 0.9, "screening": 0.0115, "electrons": "36 σ, 39 π, 13 δ", "spin": 2, "S²": 2.01, "highest_filled_level_eV": -3.4, "dipole_D": -5.48, "spin_in_other_methods": {"MP2": 0, "CCSD(T)": 0}, "next_configuration_eV": 0.12, "starts_tried": 17}, {"distance_Å": 1.0, "screening": 0.00814, "electrons": "36 σ, 39 π, 13 δ", "spin": 2, "S²": 2.01, "highest_filled_level_eV": -3.39, "dipole_D": -6.06, "spin_in_other_methods": {"Hartree–Fock": 4}, "next_configuration_eV": 0.04, "starts_tried": 22}, {"distance_Å": 1.1, "screening": 0.00589, "electrons": "36 σ, 39 π, 13 δ", "spin": 2, "S²": 2.01, "highest_filled_level_eV": -3.36, "dipole_D": -6.58, "spin_in_other_methods": {"PBE0": 4, "Hartree–Fock": 4}, "next_configuration_eV": 0.0, "starts_tried": 22}, {"distance_Å": 1.2, "screening": 0.00434, "electrons": "36 σ, 39 π, 13 δ", "spin": 2, "S²": 2.01, "highest_filled_level_eV": -3.33, "dipole_D": -6.84, "spin_in_other_methods": {"Hartree–Fock": 4}, "next_configuration_eV": 0.05, "starts_tried": 25}, {"distance_Å": 1.3, "screening": 0.00321, "electrons": "36 σ, 39 π, 13 δ", "spin": 2, "S²": 2.01, "highest_filled_level_eV": -3.38, "dipole_D": -6.68, "spin_in_other_methods": {"Hartree–Fock": 4, "MP2": 0, "CCSD(T)": 0}, "next_configuration_eV": 0.1, "starts_tried": 20}, {"distance_Å": 1.4, "screening": 0.00238, "electrons": "36 σ, 39 π, 13 δ", "spin": 2, "S²": 2.01, "highest_filled_level_eV": -3.55, "dipole_D": -5.98, "spin_in_other_methods": {"LDA": 0, "PBE0": 0, "ωB97M-V": 0, "Hartree–Fock": 4, "MP2": 0, "CCSD(T)": 0}, "next_configuration_eV": 0.07, "starts_tried": 21}, {"distance_Å": 1.5, "screening": 0.00176, "electrons": "36 σ, 40 π, 12 δ", "spin": 0, "S²": 0.0, "highest_filled_level_eV": -3.43, "dipole_D": -7.59, "spin_in_other_methods": {"Hartree–Fock": 4}, "next_configuration_eV": 0.08, "starts_tried": 19}, {"distance_Å": 1.6, "screening": 0.00129, "electrons": "36 σ, 40 π, 12 δ", "spin": 0, "S²": 0.0, "highest_filled_level_eV": -3.33, "dipole_D": -7.37, "spin_in_other_methods": {"Hartree–Fock": 4}, "next_configuration_eV": 0.11, "starts_tried": 19}, {"distance_Å": 1.8, "screening": 0.000678, "electrons": "37 σ, 39 π, 12 δ", "spin": 2, "S²": 2.01, "highest_filled_level_eV": -3.78, "dipole_D": -3.12, "spin_in_other_methods": {"ωB97M-V": 0, "MP2": 0, "CCSD(T)": 0}, "next_configuration_eV": 0.04, "starts_tried": 20}, {"distance_Å": 2.0, "screening": 0.000323, "electrons": "37 σ, 39 π, 12 δ", "spin": 2, "S²": 2.02, "highest_filled_level_eV": -3.62, "dipole_D": -2.54, "spin_in_other_methods": {"MP2": 0}, "next_configuration_eV": 0.33, "starts_tried": 22}, {"distance_Å": 2.2, "screening": 0.000116, "electrons": "37 σ, 39 π, 12 δ", "spin": 2, "S²": 2.05, "highest_filled_level_eV": -3.36, "dipole_D": -2.58, "spin_in_other_methods": {"Hartree–Fock": 4}, "next_configuration_eV": 0.1, "starts_tried": 19}, {"distance_Å": 2.4, "screening": -1.97e-05, "electrons": "38 σ, 38 π, 12 δ", "spin": 2, "S²": 2.59, "highest_filled_level_eV": -3.85, "dipole_D": -1.57, "next_configuration_eV": 0.17, "starts_tried": 23}, {"distance_Å": 2.6, "screening": -0.000103, "electrons": "38 σ, 38 π, 12 δ", "spin": 2, "S²": 2.52, "highest_filled_level_eV": -3.91, "dipole_D": -1.8, "next_configuration_eV": 0.25, "starts_tried": 21}]}, "convergence_with_the_basis": [{"distance_Å": 0.5, "r²SCAN_eV": {"double_zeta": 2795.0, "triple_zeta": 2775.2, "quadruple_zeta": 2765.9}, "triple_over_quadruple_in_%": 0.3}, {"distance_Å": 0.9, "r²SCAN_eV": {"double_zeta": 354.7, "triple_zeta": 351.9, "quadruple_zeta": 350.7}, "triple_over_quadruple_in_%": 0.3}, {"distance_Å": 1.5, "r²SCAN_eV": {"double_zeta": 32.41, "triple_zeta": 32.2, "quadruple_zeta": 31.99}, "triple_over_quadruple_in_%": 0.7}, {"distance_Å": 2.0, "r²SCAN_eV": {"double_zeta": 4.457, "triple_zeta": 4.44, "quadruple_zeta": 4.399}, "triple_over_quadruple_in_%": 0.9}], "against_VASP": {"about": "How close VASP's PAW files can come. These are other runs than those above: r²SCAN without spin and with Fermi smearing of 0.3 eV, for the pair and its atoms, so that both codes treat spin and occupations alike. The values are free energies. VASP had its PBE-made files, a cubic box of 11 Å and the stated cutoff. Its error is against PySCF with all electrons, and includes those of its frozen cores, its overlapping spheres, its cutoff and its box, and that of PySCF's basis. The box's reached 3.5% in tests with Cs, at 3 eV. VASP's error is given as a percentage only where the all-electron repulsion is over 3 eV. A null is a run that didn't converge or finish, as VASP's may not where its spheres overlap far.", "values": [{"distance_Å": 1.0, "all_electrons_eV": 224.0, "VASP_eV": {"Y_sv and In at 400 eV": 76.7, "Y_sv and In_d at 400 eV": 150.0, "Y_sv_GW and In_sv_GW at 900 eV": 240.8}, "error_in_%": {"Y_sv and In at 400 eV": -65.8, "Y_sv and In_d at 400 eV": -33.0, "Y_sv_GW and In_sv_GW at 900 eV": 7.5}}, {"distance_Å": 1.1, "all_electrons_eV": 147.5, "VASP_eV": {"Y_sv and In at 400 eV": 55.99, "Y_sv and In_d at 400 eV": 94.7, "Y_sv_GW and In_sv_GW at 900 eV": 155.2}, "error_in_%": {"Y_sv and In at 400 eV": -62.1, "Y_sv and In_d at 400 eV": -35.8, "Y_sv_GW and In_sv_GW at 900 eV": 5.2}}, {"distance_Å": 1.2, "all_electrons_eV": 99.52, "VASP_eV": {"Y_sv and In at 400 eV": 42.11, "Y_sv and In_d at 400 eV": 67.08, "Y_sv_GW and In_sv_GW at 900 eV": 102.0}, "error_in_%": {"Y_sv and In at 400 eV": -57.7, "Y_sv and In_d at 400 eV": -32.6, "Y_sv_GW and In_sv_GW at 900 eV": 2.5}}, {"distance_Å": 1.3, "all_electrons_eV": 68.01, "VASP_eV": {"Y_sv and In at 400 eV": 32.98, "Y_sv and In_d at 400 eV": 51.72, "Y_sv_GW and In_sv_GW at 900 eV": 68.54}, "error_in_%": {"Y_sv and In at 400 eV": -51.5, "Y_sv and In_d at 400 eV": -23.9, "Y_sv_GW and In_sv_GW at 900 eV": 0.8}}, {"distance_Å": 1.4, "all_electrons_eV": 46.75, "VASP_eV": {"Y_sv and In at 400 eV": 26.75, "Y_sv and In_d at 400 eV": 39.09, "Y_sv_GW and In_sv_GW at 900 eV": 46.73}, "error_in_%": {"Y_sv and In at 400 eV": -42.8, "Y_sv and In_d at 400 eV": -16.4, "Y_sv_GW and In_sv_GW at 900 eV": -0.1}}, {"distance_Å": 1.5, "all_electrons_eV": 32.19, "VASP_eV": {"Y_sv and In at 400 eV": 21.88, "Y_sv and In_d at 400 eV": 28.66, "Y_sv_GW and In_sv_GW at 900 eV": 32.07}, "error_in_%": {"Y_sv and In at 400 eV": -32.0, "Y_sv and In_d at 400 eV": -11.0, "Y_sv_GW and In_sv_GW at 900 eV": -0.4}}, {"distance_Å": 1.6, "all_electrons_eV": 22.15, "VASP_eV": {"Y_sv and In at 400 eV": 17.51, "Y_sv and In_d at 400 eV": 20.57, "Y_sv_GW and In_sv_GW at 900 eV": 22.03}, "error_in_%": {"Y_sv and In at 400 eV": -21.0, "Y_sv and In_d at 400 eV": -7.1, "Y_sv_GW and In_sv_GW at 900 eV": -0.5}}, {"distance_Å": 1.8, "all_electrons_eV": 10.33, "VASP_eV": {"Y_sv and In at 400 eV": 9.998, "Y_sv and In_d at 400 eV": 10.07, "Y_sv_GW and In_sv_GW at 900 eV": 10.26}, "error_in_%": {"Y_sv and In at 400 eV": -3.2, "Y_sv and In_d at 400 eV": -2.5, "Y_sv_GW and In_sv_GW at 900 eV": -0.7}}, {"distance_Å": 2.0, "all_electrons_eV": 4.495, "VASP_eV": {"Y_sv and In at 400 eV": 4.837, "Y_sv and In_d at 400 eV": 4.502, "Y_sv_GW and In_sv_GW at 900 eV": 4.458}, "error_in_%": {"Y_sv and In at 400 eV": 7.6, "Y_sv and In_d at 400 eV": 0.2, "Y_sv_GW and In_sv_GW at 900 eV": -0.8}}, {"distance_Å": 2.2, "all_electrons_eV": 1.549, "VASP_eV": {"Y_sv and In at 400 eV": 1.784, "Y_sv and In_d at 400 eV": 1.586, "Y_sv_GW and In_sv_GW at 900 eV": 1.54}}, {"distance_Å": 2.4, "all_electrons_eV": 0.042, "VASP_eV": {"Y_sv and In at 400 eV": 0.15, "Y_sv and In_d at 400 eV": 0.072, "Y_sv_GW and In_sv_GW at 900 eV": 0.053}}]}, "notes_on_the_results": {"doubts": ["At 2.2, 2.4, 2.6 Å a coupled-cluster amplitude is over 0.25, so one determinant describes the pair poorly, and MP2 and CCSD(T) are less sure there."]}, "run_times": ["a free atom's levels in PySCF, in r²SCAN and then Hartree–Fock, to choose its frozen core, 2 runs (1 atoms): 3 to 4 s each on 16 vCPUs (AMD EPYC).", "all-electron runs of a free atom in PySCF: a search of its configurations in r²SCAN, and then LDA, PBE0, ωB97M-V, Hartree–Fock, MP2 and CCSD(T), 2 runs (1 atoms): 30 to 101 s each on 16 vCPUs (AMD EPYC).", "all-electron runs of the pair at each distance in PySCF: a search of its configurations in r²SCAN, and then LDA, PBE0, ωB97M-V, Hartree–Fock, MP2 and CCSD(T) (2 atoms): 6,599 s on 32 vCPUs (Intel Xeon).", "a search of the pair's configurations, in all-electron Hartree–Fock in PySCF (2 atoms): 3,540 s on 16 vCPUs (AMD EPYC).", "all-electron runs of a free atom in PySCF, from each high-spin filling of its s and d orbitals: r²SCAN, LDA, PBE0, ωB97M-V, Hartree–Fock, MP2 and CCSD(T) (1 atoms): 120 s on 16 vCPUs (AMD EPYC).", "all-electron r²SCAN single points without spin in PySCF, of the pair and its atoms (2 atoms): 162 s on 16 vCPUs (AMD EPYC)."]}